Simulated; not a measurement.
{"formula": "Ba6Co5O15", "space_group": "P1", "property": "magnetic ordering temperature, exchange couplings and magnons", "method": {"name": "r²SCAN+U (U = 2.3 eV on Co) fit to collinear orders' energies, with a classical Monte Carlo", "program": "The DFT code and UppASD 6.0.2", "known_error": "On oxides and fluorides with a U it was mostly too low, and came within a quarter of the measured ordering temperature for 7 of 9 in our first test but only 1 of 11 in a second, where it gave 0.1 to 2 times the measured one, and it was far too high for a ferromagnetic iodide."}, "notes": ["These values belong to the calculated collinear order, which may well not be the real one, and another order would have others.", "The couplings are from the energies of collinear orders, with the relaxed crystal held. 13 runs were made, in cells of up to 52 atoms. The k-meshes have 18 to 36 points.", "The Curie–Weiss temperature is much rougher than an ordering temperature, and can have the wrong sign where couplings compete.", "A coupling's neighbours are the number of such pairs that an atom of its first site has, on average.", "With a U the couplings and magnons may still be too strong. Classical spins order too low, which can hide that in the temperature.", "An element's sites are numbered as they come in the structure.", "The remaining notes are on the crystal's structure and ground state.", "In our tests on oxides, the gap in r²SCAN with a U missed measured ones by 0.5 eV on average, and was about as often too wide as too narrow.", "r²SCAN+U can choose the wrong magnetic order, or give one to a crystal that really has none.", "With a U, an order of the d orbitals can distort a crystal far more than it really does."], "caution": "Some of these results are doubtful; see the notes after them.", "structure": {"cell": {"a": 7.148, "b": 7.154, "c": 7.165, "alpha": 88.57, "beta": 88.53, "gamma": 88.76}, "sites": [["Ba", "1a", 0, 0, 0], ["Ba", "1a", 0.1383, 0.5275, 0.828], ["Ba", "1a", 0.3252, 0.3468, 0.3227], ["Ba", "1a", 0.5048, 0.8163, 0.1841], ["Ba", "1a", 0.6724, 0.6724, 0.6533], ["Ba", "1a", 0.8539, 0.1763, 0.4682], ["Co", "1a", 0.0972, 0.7712, 0.4217], ["Co", "1a", 0.2932, 0.9701, 0.6183], ["Co", "1a", 0.494, 0.1763, 0.8335], ["Co", "1a", 0.7093, 0.3776, 0.0349], ["Co", "1a", 0.906, 0.5767, 0.2283], ["O", "1a", 0.0049, 0.5337, 0.4723], ["O", "1a", 0.0444, 0.8758, 0.6607], ["O", "1a", 0.1493, 0.6756, 0.1796], ["O", "1a", 0.1985, 0.0025, 0.3643], ["O", "1a", 0.2399, 0.2092, 0.6886], ["O", "1a", 0.332, 0.7164, 0.5279], ["O", "1a", 0.3769, 0.9314, 0.8645], ["O", "1a", 0.4608, 0.4182, 0.9513], ["O", "1a", 0.5334, 0.0404, 0.5674], ["O", "1a", 0.636, 0.1382, 0.0897], ["O", "1a", 0.6656, 0.4721, 0.2833], ["O", "1a", 0.7547, 0.302, 0.7925], ["O", "1a", 0.7977, 0.6291, 0.9906], ["O", "1a", 0.8598, 0.8204, 0.3293], ["O", "1a", 0.9627, 0.3383, 0.1267]], "relaxed_in": "r²SCAN+U (U = 2.3 eV on Co)", "starting_structure": "a guess, made by putting other elements into another crystal's structure, and relaxing or resizing it with learned potentials"}, "values": {"curie_temperature_K": null, "mean_field_temperature_K": 88, "curie_weiss_temperature_K": -53, "model_keeps_the_order": null, "magnon_bandwidth_meV": null, "mean_spins_with_what_they_induce_μB": {"Co3": 4.0, "Co2": 1.0, "Co4": 1.0, "Co1": 1.0}, "chief_couplings": [{"pair": "Co2–Co1", "distance_Å": 2.5, "neighbours": 1, "spins": "opposed", "J_meV": -3.6}, {"pair": "Co3–Co4", "distance_Å": 2.61, "neighbours": 1, "spins": "opposed", "J_meV": -14.4}, {"pair": "Co3–Co2", "distance_Å": 2.63, "neighbours": 1, "spins": "opposed", "J_meV": -17.3}, {"pair": "Co4–Co1", "distance_Å": 4.94, "neighbours": 1, "spins": "opposed", "J_meV": -0.7}, {"pair": "Co3–Co1", "distance_Å": 5.13, "neighbours": 1, "spins": "parallel", "J_meV": 0.48}, {"pair": "Co3–Co1", "distance_Å": 5.77, "neighbours": 1, "spins": "parallel", "J_meV": -0.14}, {"pair": "Co2–Co4", "distance_Å": 5.25, "neighbours": 1, "spins": "parallel", "J_meV": -0.18}]}, "ground_state": {"method": "r²SCAN+U", "program": "dft", "energy_above_hull_meV_per_atom": 0, "magnetic_order": "ferrimagnetic", "kind_of_order_is_decided_in_this_method": false}, "notes_on_the_results": {"notes": ["They are fitted to E = −Σ J e·e over pairs of unit vectors, so a positive J favours parallel spins. There are 8 couplings, out to 5.8 Å, which take in those of longer bonds. Of the couplings, 1 is too small to tell from none, and taken as none. The fit misses the energies by 0.03 meV per spin, where those energies span 18 meV per spin.", "All of one atom's couplings add up to: Co3 +32.0, Co2 +20.8, Co4 +14.8, Co1 +4.64 meV. In such a sum each counts as positive where it favours this order. In the model, parallel spins lie 18 meV per spin above this order, with the structure held.", "Cooled in UppASD, the model ends in a spiral or canted state, 0.07 meV per spin below this order. That gain is 0.7% of the cooled state's energy. In that state the Co3–Co1 pairs at 5.77 Å that are parallel in this order have a mean cosine of −1.00. The gain is under twice what the fit misses its own energies by, so it doesn't show which state is really lower.", "In a classical Monte Carlo (UppASD) the cooled state orders at 2.8 K, against 88 K in mean field. Since that state isn't the collinear order that was calculated, only the mean-field figure, which is nearly the same for both, is given as a value. In one direction its order has next to no stiffness, since its layers or chains are hardly coupled or since couplings cancel, and a lone layer or chain of such spins never quite orders. So the Monte Carlo's figure is only an estimate: the temperature at which the order spreads across the finite sample that was simulated, or across one of its layers. Whether and where the real crystal orders would depend on its anisotropy and on quantum fluctuations, which are left out. In a ferrimagnet the Curie–Weiss temperature describes only the susceptibility far above the transition, and says little about the transition itself.", "With the same couplings, quantum spins that all had one S would have mean-field and Curie–Weiss temperatures (S + 1)/S times as large as these classical ones. But the model's moments differ in size, and if the real spins do too, no such factor holds.", "The remaining notes are on the crystal's structure and ground state.", "The crystal's structure is within 0.1 Å of space group C2.", "The crystal's relaxation began in space group R32 with 26 atoms in the primitive cell, and didn't keep that symmetry.", "The magnetic order is undecided, since the lowest states are too close to rank with confidence.", "The gap depends on the order: in r²SCAN+U and on the same k-points, another state, with opposed spins and no net moment, has a gap that is 0.05 eV wider."]}, "run_times": {"this_property": ["r²SCAN+U single point, 13 runs (spin-polarised): from 41 s (26 atoms, 36 k-points) to 2.5 min (52 atoms, 18 k-points) on 16 vCPUs (Intel Xeon), summing to 22 min.", "UppASD, classical Heisenberg Monte Carlo temperature scan with the model's ground state (4 spins and 7 couplings per cell, supercells of some thousands of spins): 3.5 min on 16 vCPUs (Intel Xeon).", "Together these used 6.8 vCPU-hours."]}}